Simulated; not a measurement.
{"formula": "ScTaO4", "space_group": "P2/c", "property": "band gap", "method": {"name": "HSE06, without phonons or spin–orbit coupling, but for the values that name the coupling", "program": "dft", "known_error": "In our tests on 35 oxides of early transition metals to which it gave over 4 eV, HSE06's gap was always wider than the measured one, mostly an edge of absorption, by 1.0 eV on average."}, "notes": ["The change that spin–orbit coupling makes to the gap is from HSE06 made self-consistent with it."], "caution": "The crystal's structure or ground state is in some doubt; see the notes after the results.", "values": {"band_gap_eV": 5.83, "gap_type": "direct", "valence_top_at": "Γ", "conduction_bottom_at": "Γ", "least_direct_gap_eV": 5.83, "band_gap_with_spin_orbit_eV": 5.82, "least_direct_gap_with_spin_orbit_eV": 5.82}, "structure": {"cell": {"a": 4.807, "b": 5.69, "c": 5.11, "beta": 91.42}, "sites": [["Sc", "2e", 0, 0.1771, 0.25], ["Ta", "2f", 0.5, 0.6778, 0.25], ["O", "4g", 0.2358, 0.1159, 0.5944], ["O", "4g", 0.2824, 0.3932, 0.0646]], "relaxed_in": "r²SCAN", "starting_structure": "a calculated one from the Materials Project"}, "ground_state": {"method": "r²SCAN", "program": "dft", "energy_above_hull_meV_per_atom": 0, "band_gap_eV": 4.66, "band_gap_with_spin_orbit_eV": 4.65, "magnetic_order": "none"}, "notes_on_the_results": {"notes": ["The remaining notes are on the crystal's structure and ground state.", "Learned potentials relaxed some other structures of this formula and put them higher, and DFT didn't calculate them, so one may still be lower."]}, "run_times": {"this_property": ["HSE06 single point with band energies, 2 runs (12 atoms): 21 s (36 k-points, bands at 2 k-points) and 44 s (40 k-points, bands at 9 k-points) on 16 vCPUs (Intel Xeon).", "HSE06+SOC single point with band energies (12 atoms, 36 k-points, bands at 2 k-points): 2.2 min on 16 vCPUs (Intel Xeon).", "Together these used 53 vCPU-minutes."]}}